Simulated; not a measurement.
{"formula": "NbFeSb", "space_group": "F-43m", "property": "relaxed structure and ground state", "method": {"name": "revPBE", "program": "dft", "in_general": "The crystal is relaxed with density functional theory in a plane-wave PAW code, using revPBE, a GGA functional, with spin. DFT starts from a learned potential's guess (PET-MAD or PET-OMat) where that lies near the starting structure, and from the starting structure too where the guess goes far. A few collinear magnetic orders are tried wherever a moment survives, and the relaxation keeps the starting symmetry unless such an order lowers it. All this is at 0 K, for perfectly ordered crystals, without zero-point energy, spin–orbit coupling, a Hubbard U or long-range dispersion forces."}, "structure": {"cell": {"a": 5.984}, "sites": [["Nb", "4a", 0, 0, 0], ["Fe", "4c", 0.25, 0.25, 0.25], ["Sb", "4b", 0.5, 0.5, 0.5]], "relaxed_in": "revPBE", "starting_structure": "a calculated one from the Materials Project", "before_relaxation": {"space_group": "F-43m", "cell": {"a": 5.941}, "sites": [["Nb", "4a", 0, 0, 0], ["Fe", "4c", 0.25, 0.25, 0.25], ["Sb", "4b", 0.5, 0.5, 0.5]]}}, "values": {"volume_Å3_per_atom": 17.86, "density_g_per_cm3": 8.39, "formation_energy_eV_per_atom": -0.315, "band_gap_eV": 0.53, "least_direct_gap_eV": 1.14, "magnetic_order": "none"}, "notes_on_the_results": {"notes": ["Relaxed NbFeSb: space group F-43m, 3 atoms in the primitive cell, 17.86 Å³ per atom, 8.39 g/cm³", "Neighbours: Nb has 4 Fe at 2.59 Å and 6 Sb at 2.99 Å. Fe has 4 Nb at 2.59 Å and 4 Sb at 2.59 Å. Sb has 4 Fe at 2.59 Å and 6 Nb at 2.99 Å.", "Formation energy: −0.315 eV per atom, from bcc Nb (space group Im-3m), ferromagnetic bcc Fe (space group Im-3m) and rhombohedral Sb (space group R-3m).", "Magnetism: no moments survive from a start with parallel spins.", "Band gap (revPBE): 0.53 eV, indirect, from L to X. The least direct gap is 1.14 eV, at X."]}, "run_times": {"this_calculation": ["revPBE single point, 3 runs (3 atoms): from 5 s (1,024 k-points) to 6 s (6×6×6 k-mesh, spin-polarised) on 4 vCPUs, summing to 16 s.", "revPBE relaxation (3 atoms, 7×7×7 k-mesh, 5 steps): 6 s on 4 vCPUs (AMD EPYC).", "revPBE single point with band energies, 2 runs (3 atoms, 432 k-points): 4 s (bands at 20 k-points) and 6 s (bands at 98 k-points) on 4 vCPUs.", "Together these used 2.1 vCPU-minutes."]}}